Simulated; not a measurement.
{"formula": "CoAs2Te2O10", "space_group": "P-1", "property": "refractive index and optical absorption", "method": {"name": "r²SCAN+U by independent particles, moved to HSE06's gap, without excitons, local fields, phonons or spin–orbit coupling", "program": "dft", "known_error": "We have no test on magnets, and in our tests on 54 other crystals with direct gaps over 1.2 eV, it missed the refractive index measured below the gap by 3% on average."}, "notes": ["In a magnet one shift for all transitions is crude, and those within an ion's own shell, which colour many such crystals, are missing. If p, d or f levels of Te form a band edge, spin–orbit coupling mixes them, which can brighten a weak or forbidden transition, though not one that parity forbids.", "The onsets share the error of HSE06's gap. In our tests on 44 magnetic insulators of 3d metals, HSE06 missed the measured gap, mostly an edge of absorption, by 0.7 eV on average, and was usually too wide.", "The remaining notes are on the crystal's structure and ground state.", "In our tests on oxides, the gap in r²SCAN with a U missed measured ones by 0.5 eV on average, and was about as often too wide as too narrow.", "r²SCAN+U can choose the wrong magnetic order, or give one to a crystal that really has none."], "values": {"refractive_index_at_long_wavelengths": 2.21, "electronic_permittivity": 4.89, "refractive_index_at_589_nm": 2.29, "refractive_index_at_589_nm_by_polarisation": {"at 15° from a": 2.15, "nearly perpendicular to the ac plane": 2.3, "at 10° from c": 2.41}, "birefringence_at_long_wavelengths": 0.216, "birefringence_at_589_nm": 0.255, "abbe_number": 20, "onset_of_direct_absorption_at_1_per_μm_eV": 3.65, "onset_above_band_gap_eV": 0.14, "onset_of_direct_absorption_at_10_per_μm_eV": 4.18, "direct_absorption_at_589_nm_per_μm": 0, "efficiency_of_an_ideal_solar_cell_0.5_μm_thick_by_direct_absorption_percent": 0.7}, "structure": {"cell": {"a": 4.759, "b": 6.27, "c": 6.301, "alpha": 88.6, "beta": 68.58, "gamma": 74.76}, "sites": [["Co", "1a", 0, 0, 0], ["As", "2i", 0.3369, 0.8881, 0.3994], ["Te", "2i", 0.262, 0.4106, 0.1947], ["O", "2i", 0.0144, 0.0299, 0.3116], ["O", "2i", 0.2645, 0.62, 0.4171], ["O", "2i", 0.2899, 0.6508, 0.9597], ["O", "2i", 0.358, 0.1673, 0.8693], ["O", "2i", 0.4067, 0.1727, 0.4303]], "relaxed_in": "r²SCAN+U (U = 2.3 eV on Co)", "starting_structure": "a calculated one from the Open Quantum Materials Database"}, "ground_state": {"method": "r²SCAN+U", "program": "dft", "energy_above_hull_meV_per_atom": 62, "magnetic_order": "antiferromagnetic"}, "notes_on_the_results": {"notes": ["Every transition is moved up by 0.72 eV, which makes the least direct gap 3.59 eV, as in HSE06. The band gap in HSE06 is 3.51 eV, and without phonons nothing is absorbed between the two.", "The transition across r²SCAN+U's least direct gap is forbidden or nearly so: its Kane energy 2|p|²/m is under 0.01 eV. The first transition at that point whose mean Kane energy is 1 eV or more lies 0.59 eV higher.", "The polarisations' onsets lie close together: their spread, from where one reaches 1 per μm to where all do, is 0.07 eV.", "Up to 11 eV, the mean ε₂, smoothed by 0.1 eV, has a peak of 5.3 at 6.4 eV."]}, "run_times": {"this_property": ["HSE06 single point with band energies (30 atoms, 30 k-points, bands at 9 k-points, spin-polarised): 3.5 min on 16 vCPUs (AMD EPYC).", "r²SCAN+U single point with independent-particle optics (30 atoms, 120 k-points, 228 bands, k·p interpolation between the k-points, spin-polarised): 3.9 min on 16 vCPUs (AMD EPYC).", "r²SCAN+U single point with independent-particle optics (30 atoms, 120 k-points, 1 k-point for the optics, 54 empty bands, spin-polarised): 3.4 min on 16 vCPUs (AMD EPYC).", "Together these used 2.9 vCPU-hours."]}}